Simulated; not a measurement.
{"material": "amorphous Al₀.₅Sn₀.₅O₁.₅N₀.₁₇ on 4H-SiC", "family": "amorphous insulators on GaN and silicon carbide", "design": {"channel": "4H-SiC", "host": "Sn", "guest": "Al", "share": 0.5, "nitrogen": 0.1}, "what": "one periodic stack of amorphous Al₀.₅Sn₀.₅O₁.₅N₀.₁₇ and 4H-SiC(0001), with two interfaces", "formula": "Al20Sn20C120H24N8O70Si120", "method": "Quenched from the melt with the learned potential PET-MAD, and partly relaxed in r²SCAN with the channel's inner planes held. The barriers use this stack's line-up, HSE06 edges for the channel, and dielectric-dependent PBE0 edges for the vibrating glass. The channel is two mirrored halves, whose backs are capped with hydrogen and face each other across a gap.", "check_against_measurements": {"summary": "Barriers for holes were compared with 18 photoemission values from three groups, mostly of simple oxides on GaN. A change of insulator within one group's values was 0.63 eV off, against 1.03 eV for predicting no change, but among the metal oxides alone it was hardly better than predicting no change. Barriers for electrons failed the same check (1.6 eV off, no better than no change), and oxynitrides, the interface's own dipole and the other properties are unchecked.", "properties": {"barrier for holes": {"bar": "missed, with an error in a change of 0.63 eV, where 0.5 was allowed and predicting no change gives 1.03", "least_change_taken_as_resolved": "0.65 eV"}}, "failed": {"barrier for electrons": "an error in a change of 1.63 eV, against a bar of 0.50 and 1.60 for predicting no change"}}, "caveats": ["By our own rule, a cell is partly crystallised if its cations' strongest Bragg peak is over half a perfect crystal's. Glassy ones have 0.15 to 0.4 of it, and some lie between.", "The hybrid's gaps of these glasses can miss those of real films by about 2 eV either way. Silica's is 9.9 eV against a measured 8.9 (Afanas'ev and Stesmans, 2000), and MgO's barriers on GaN are 2.3 eV for holes and 0.1 for electrons, against a measured 1.2 and 2.8 (Supardan and colleagues, 2019)."], "caution": "Some of these results are doubtful; see the notes after them.", "against_photoemission": "This very pair wasn't compared. In the check's Al₂O₃ on 4H-SiC, the insulator's conduction edge over the channel's valence edge is 0.82 eV below one group's measured value, and the barrier for holes is 0.71 eV above one group's measured value. In the check's Al₂Hf₂O₇ on 4H-SiC, the insulator's conduction edge over the channel's valence edge is 0.24 eV below one group's measured value, and the barrier for holes is 1.01 eV above one group's measured value. Nitrogen moves the valence edge, and this design may miss by another amount.", "quench_ps": 14.1, "partly_crystallised": false, "strongest_bragg_peak_of_the_cations": 0.328, "barriers_ev": {"electrons": -1.014, "holes": 1.639}, "r2scan_gap_at_one_k_point_ev": 0.04, "largest_force_left_ev_angstrom": 0.068, "structure_from_learned_potential": {"lattice_angstrom": [[9.228, 5.328, 0.0], [-9.228, 5.328, 0.0], [0.0, 0.0, 45.285]], "sites_fractional": [["Si", 0.0057, 0.5046, 0.6058], ["Si", 0.168, 0.8337, 0.6051], ["Si", 0.0077, 0.0033, 0.6048], ["Si", 0.1639, 0.3335, 0.6051], ["Si", 0.3337, 0.6705, 0.6047], ["Si", 0.3364, 0.1743, 0.6062], ["Si", 0.5078, 0.5065, 0.6053], ["Si", 0.6676, 0.8358, 0.6045], ["Si", 0.5059, 0.0035, 0.605], ["Si", 0.6653, 0.3338, 0.6061], ["Si", 0.8373, 0.6742, 0.605], ["Si", 0.8361, 0.1735, 0.6054], ["C", 0.1678, 0.6689, 0.5902], ["C", 0.3354, 0.0048, 0.5926], ["C", 0.1704, 0.1712, 0.5909], ["C", 0.3353, 0.5013, 0.5926], ["C", 0.5011, 0.8349, 0.5904], ["C", 0.5025, 0.337, 0.5915], ["C", 0.6702, 0.671, 0.5903], ["C", 0.8378, 0.0052, 0.5925], ["C", 0.6706, 0.1725, 0.5907], ["C", 0.8347, 0.5024, 0.5931], ["C", 0.0037, 0.8365, 0.5903], ["C", 0.0015, 0.3374, 0.5907], ["Si", 0.1666, 0.6669, 0.5493], ["Si", 0.3334, 0.0009, 0.5503], ["Si", 0.1675, 0.1673, 0.5495], ["Si", 0.3337, 0.5001, 0.5502], ["Si", 0.4999, 0.8335, 0.5494], ["Si", 0.5004, 0.3336, 0.5498], ["Si", 0.6671, 0.6673, 0.5493], ["Si", 0.834, 0.001, 0.5501], ["Si", 0.6674, 0.1679, 0.5496], ["Si", 0.8335, 0.5001, 0.5504], ["Si", 0.0005, 0.8337, 0.5493], ["Si", 0.0001, 0.334, 0.5495], ["C", 0.1667, 0.5, 0.5358], ["C", 0.3333, 0.8333, 0.5358], ["C", 0.1667, 1.0, 0.5358], ["C", 0.3333, 0.3333, 0.5358], ["C", 0.5, 0.6667, 0.5358], ["C", 0.5, 0.1667, 0.5358], ["C", 0.6667, 0.5, 0.5358], ["C", 0.8333, 0.8333, 0.5358], ["C", 0.6667, 1.0, 0.5358], ["C", 0.8333, 0.3333, 0.5358], ["C", 0.0, 0.6667, 0.5358], ["C", 0.0, 0.1667, 0.5358], ["Si", 0.1667, 0.5, 0.4939], ["Si", 0.3333, 0.8333, 0.4939], ["Si", 0.1667, 1.0, 0.4939], ["Si", 0.3333, 0.3333, 0.4939], ["Si", 0.5, 0.6667, 0.4939], ["Si", 0.5, 0.1667, 0.4939], ["Si", 0.6667, 0.5, 0.4939], ["Si", 0.8333, 0.8333, 0.4939], ["Si", 0.6667, 1.0, 0.4939], ["Si", 0.8333, 0.3333, 0.4939], ["Si", 0.0, 0.6667, 0.4939], ["Si", 0.0, 0.1667, 0.4939], ["C", 0.1667, 0.6667, 0.48], ["C", 0.3333, 0.0, 0.48], ["C", 0.1667, 0.1667, 0.48], ["C", 0.3333, 0.5, 0.48], ["C", 0.5, 0.8333, 0.48], ["C", 0.5, 0.3333, 0.48], ["C", 0.6667, 0.6667, 0.48], ["C", 0.8333, 0.0, 0.48], ["C", 0.6667, 0.1667, 0.48], ["C", 0.8333, 0.5, 0.48], ["C", 0.0, 0.8333, 0.48], ["C", 0.0, 0.3333, 0.48], ["Si", 0.1667, 0.6667, 0.4383], ["Si", 0.3333, 0.0, 0.4383], ["Si", 0.1667, 0.1667, 0.4383], ["Si", 0.3333, 0.5, 0.4383], ["Si", 0.5, 0.8333, 0.4383], ["Si", 0.5, 0.3333, 0.4383], ["Si", 0.6667, 0.6667, 0.4383], ["Si", 0.8333, 0.0, 0.4383], ["Si", 0.6667, 0.1667, 0.4383], ["Si", 0.8333, 0.5, 0.4383], ["Si", 0.0, 0.8333, 0.4383], ["Si", 0.0, 0.3333, 0.4383], ["C", 1.0, 0.5, 0.4246], ["C", 0.1667, 0.8333, 0.4246], ["C", 0.0, 0.0, 0.4246], ["C", 0.1667, 0.3333, 0.4246], ["C", 0.3333, 0.6667, 0.4246], ["C", 0.3333, 0.1667, 0.4246], ["C", 0.5, 0.5, 0.4246], ["C", 0.6667, 0.8333, 0.4246], ["C", 0.5, 1.0, 0.4246], ["C", 0.6667, 0.3333, 0.4246], ["C", 0.8333, 0.6667, 0.4246], ["C", 0.8333, 0.1667, 0.4246], ["Si", 1.0, 0.5, 0.3827], ["Si", 0.1667, 0.8333, 0.3827], ["Si", 0.0, 0.0, 0.3827], ["Si", 0.1667, 0.3333, 0.3827], ["Si", 0.3333, 0.6667, 0.3827], ["Si", 0.3333, 0.1667, 0.3827], ["Si", 0.5, 0.5, 0.3827], ["Si", 0.6667, 0.8333, 0.3827], ["Si", 0.5, 1.0, 0.3827], ["Si", 0.6667, 0.3333, 0.3827], ["Si", 0.8333, 0.6667, 0.3827], ["Si", 0.8333, 0.1667, 0.3827], ["C", 0.1667, 0.6667, 0.3688], ["C", 0.3333, 0.0, 0.3688], ["C", 0.1667, 0.1667, 0.3688], ["C", 0.3333, 0.5, 0.3688], ["C", 0.5, 0.8333, 0.3688], ["C", 0.5, 0.3333, 0.3688], ["C", 0.6667, 0.6667, 0.3688], ["C", 0.8333, 0.0, 0.3688], ["C", 0.6667, 0.1667, 0.3688], ["C", 0.8333, 0.5, 0.3688], ["C", 0.0, 0.8333, 0.3688], ["C", 0.0, 0.3333, 0.3688], ["H", 0.1667, 0.6667, 0.3452], ["H", 0.3333, 0.0, 0.3452], ["H", 0.1667, 0.1667, 0.3452], ["H", 0.3333, 0.5, 0.3452], ["H", 0.5, 0.8333, 0.3452], ["H", 0.5, 0.3333, 0.3452], ["H", 0.6667, 0.6667, 0.3452], ["H", 0.8333, 0.0, 0.3452], ["H", 0.6667, 0.1667, 0.3452], ["H", 0.8333, 0.5, 0.3452], ["H", 0.0, 0.8333, 0.3452], ["H", 0.0, 0.3333, 0.3452], ["Si", 0.9971, 0.5009, 0.0001], ["Si", 0.1651, 0.8352, 0.999], ["Si", 0.9937, 0.9997, 0.9988], ["Si", 0.1635, 0.3341, 0.0004], ["Si", 0.3302, 0.6672, 0.9987], ["Si", 0.3278, 0.1653, 0.9986], ["Si", 0.4907, 0.4963, 0.0], ["Si", 0.6629, 0.8281, 0.0007], ["Si", 0.5048, 0.9975, 0.9963], ["Si", 0.6634, 0.3407, 0.9974], ["Si", 0.8337, 0.6682, 0.0017], ["Si", 0.8307, 0.1685, 0.9992], ["C", 0.1652, 0.6688, 0.0137], ["C", 0.3356, 0.0001, 0.0116], ["C", 0.1624, 0.1652, 0.014], ["C", 0.3299, 0.5018, 0.0144], ["C", 0.4982, 0.832, 0.0137], ["C", 0.4944, 0.3315, 0.0136], ["C", 0.6627, 0.6621, 0.0142], ["C", 0.8282, 0.9992, 0.0139], ["C", 0.6637, 0.1702, 0.0119], ["C", 0.8307, 0.5002, 0.0145], ["C", 0.0002, 0.8361, 0.0145], ["C", 0.9971, 0.3339, 0.0141], ["Si", 0.1667, 0.6673, 0.0551], ["Si", 0.3343, 0.0001, 0.0543], ["Si", 0.1659, 0.1661, 0.0551], ["Si", 0.3329, 0.5006, 0.0555], ["Si", 0.4996, 0.8334, 0.0551], ["Si", 0.4989, 0.3326, 0.055], ["Si", 0.6657, 0.6656, 0.0556], ["Si", 0.8327, 0.0001, 0.0552], ["Si", 0.6656, 0.1673, 0.0542], ["Si", 0.8326, 0.4995, 0.0555], ["Si", 0.0006, 0.8342, 0.0555], ["Si", 0.9994, 0.3332, 0.0554], ["C", 0.1667, 0.5, 0.0694], ["C", 0.3333, 0.8333, 0.0694], ["C", 0.1667, 1.0, 0.0694], ["C", 0.3333, 0.3333, 0.0694], ["C", 0.5, 0.6667, 0.0694], ["C", 0.5, 0.1667, 0.0694], ["C", 0.6667, 0.5, 0.0694], ["C", 0.8333, 0.8333, 0.0694], ["C", 0.6667, 1.0, 0.0694], ["C", 0.8333, 0.3333, 0.0694], ["C", 0.0, 0.6667, 0.0694], ["C", 0.0, 0.1667, 0.0694], ["Si", 0.1667, 0.5, 0.1112], ["Si", 0.3333, 0.8333, 0.1112], ["Si", 0.1667, 1.0, 0.1112], ["Si", 0.3333, 0.3333, 0.1112], ["Si", 0.5, 0.6667, 0.1112], ["Si", 0.5, 0.1667, 0.1112], ["Si", 0.6667, 0.5, 0.1112], ["Si", 0.8333, 0.8333, 0.1112], ["Si", 0.6667, 1.0, 0.1112], ["Si", 0.8333, 0.3333, 0.1112], ["Si", 0.0, 0.6667, 0.1112], ["Si", 0.0, 0.1667, 0.1112], ["C", 0.1667, 0.6667, 0.1251], ["C", 0.3333, 0.0, 0.1251], ["C", 0.1667, 0.1667, 0.1251], ["C", 0.3333, 0.5, 0.1251], ["C", 0.5, 0.8333, 0.1251], ["C", 0.5, 0.3333, 0.1251], ["C", 0.6667, 0.6667, 0.1251], ["C", 0.8333, 0.0, 0.1251], ["C", 0.6667, 0.1667, 0.1251], ["C", 0.8333, 0.5, 0.1251], ["C", 0.0, 0.8333, 0.1251], ["C", 0.0, 0.3333, 0.1251], ["Si", 0.1667, 0.6667, 0.1668], ["Si", 0.3333, 0.0, 0.1668], ["Si", 0.1667, 0.1667, 0.1668], ["Si", 0.3333, 0.5, 0.1668], ["Si", 0.5, 0.8333, 0.1668], ["Si", 0.5, 0.3333, 0.1668], ["Si", 0.6667, 0.6667, 0.1668], ["Si", 0.8333, 0.0, 0.1668], ["Si", 0.6667, 0.1667, 0.1668], ["Si", 0.8333, 0.5, 0.1668], ["Si", 0.0, 0.8333, 0.1668], ["Si", 0.0, 0.3333, 0.1668], ["C", 1.0, 0.5, 0.1806], ["C", 0.1667, 0.8333, 0.1806], ["C", 0.0, 0.0, 0.1806], ["C", 0.1667, 0.3333, 0.1806], ["C", 0.3333, 0.6667, 0.1806], ["C", 0.3333, 0.1667, 0.1806], ["C", 0.5, 0.5, 0.1806], ["C", 0.6667, 0.8333, 0.1806], ["C", 0.5, 1.0, 0.1806], ["C", 0.6667, 0.3333, 0.1806], ["C", 0.8333, 0.6667, 0.1806], ["C", 0.8333, 0.1667, 0.1806], ["Si", 1.0, 0.5, 0.2224], ["Si", 0.1667, 0.8333, 0.2224], ["Si", 0.0, 0.0, 0.2224], ["Si", 0.1667, 0.3333, 0.2224], ["Si", 0.3333, 0.6667, 0.2224], ["Si", 0.3333, 0.1667, 0.2224], ["Si", 0.5, 0.5, 0.2224], ["Si", 0.6667, 0.8333, 0.2224], ["Si", 0.5, 1.0, 0.2224], ["Si", 0.6667, 0.3333, 0.2224], ["Si", 0.8333, 0.6667, 0.2224], ["Si", 0.8333, 0.1667, 0.2224], ["C", 0.1667, 0.6667, 0.2363], ["C", 0.3333, 0.0, 0.2363], ["C", 0.1667, 0.1667, 0.2363], ["C", 0.3333, 0.5, 0.2363], ["C", 0.5, 0.8333, 0.2363], ["C", 0.5, 0.3333, 0.2363], ["C", 0.6667, 0.6667, 0.2363], ["C", 0.8333, 0.0, 0.2363], ["C", 0.6667, 0.1667, 0.2363], ["C", 0.8333, 0.5, 0.2363], ["C", 0.0, 0.8333, 0.2363], ["C", 0.0, 0.3333, 0.2363], ["H", 0.1667, 0.6667, 0.26], ["H", 0.3333, 0.0, 0.26], ["H", 0.1667, 0.1667, 0.26], ["H", 0.3333, 0.5, 0.26], ["H", 0.5, 0.8333, 0.26], ["H", 0.5, 0.3333, 0.26], ["H", 0.6667, 0.6667, 0.26], ["H", 0.8333, 0.0, 0.26], ["H", 0.6667, 0.1667, 0.26], ["H", 0.8333, 0.5, 0.26], ["H", 0.0, 0.8333, 0.26], ["H", 0.0, 0.3333, 0.26], ["O", 0.8423, 0.1976, 0.6419], ["N", 0.5362, 0.0194, 0.6411], ["O", 0.5701, 0.5039, 0.7616], ["Al", 0.0087, 0.8408, 0.6645], ["O", 0.9433, 0.2704, 0.8999], ["Sn", 0.9917, 0.6564, 0.9387], ["O", 0.8531, 0.8486, 0.6816], ["O", 0.6573, 0.9175, 0.8538], ["Al", 0.3447, 0.5747, 0.6944], ["O", 0.6885, 0.5455, 0.6876], ["O", 0.2826, 0.4837, 0.9134], ["O", 0.3298, 0.8662, 0.8059], ["Al", 0.5996, 0.8976, 0.9386], ["O", 0.8276, 0.1715, 0.9637], ["Al", 0.9964, 0.3356, 0.6666], ["O", 0.9945, 0.5081, 0.9648], ["Al", 0.6356, 0.2308, 0.7868], ["O", 0.1434, 0.648, 0.9128], ["Sn", 0.4029, 0.26, 0.8761], ["O", 0.7552, 0.9725, 0.7272], ["Sn", 0.3416, 0.7255, 0.7595], ["O", 0.0378, 0.6542, 0.8073], ["O", 0.9579, 0.8888, 0.7352], ["O", 0.1516, 0.9932, 0.6892], ["O", 0.1508, 0.8127, 0.6409], ["O", 0.3323, 0.6721, 0.9633], ["O", 0.3582, 0.9446, 0.7349], ["Al", 0.8985, 0.9781, 0.7095], ["O", 0.6586, 0.1084, 0.8084], ["O", 0.5394, 0.5189, 0.641], ["O", 0.448, 0.35, 0.9171], ["O", 0.096, 0.4874, 0.8593], ["O", 0.8395, 0.6792, 0.9657], ["O", 0.0983, 0.9248, 0.8301], ["Sn", 0.4286, 0.3173, 0.7461], ["Al", 0.532, 0.7539, 0.8746], ["Al", 0.2984, 0.6471, 0.9256], ["O", 0.324, 0.744, 0.6913], ["N", 0.5412, 0.8236, 0.7781], ["O", 0.8448, 0.699, 0.6405], ["Al", 0.6841, 0.1808, 0.6627], ["O", 0.8356, 0.3383, 0.685], ["Sn", 0.1257, 0.3452, 0.7291], ["O", 0.4521, 0.2019, 0.7822], ["O", 0.8381, 0.7896, 0.8503], ["O", 0.5247, 0.9809, 0.961], ["Al", 0.2097, 0.9418, 0.8629], ["Sn", 0.9951, 0.5206, 0.7731], ["O", 0.3146, 0.166, 0.9626], ["Al", 0.952, 0.9025, 0.7743], ["Sn", 0.5096, 0.8601, 0.6688], ["Sn", 0.171, 0.1778, 0.6708], ["O", 0.6491, 0.152, 0.7527], ["N", 0.876, 0.0026, 0.7931], ["Al", 0.7426, 0.5558, 0.7725], ["Al", 0.6916, 0.7, 0.6659], ["O", 0.6955, 0.6355, 0.9206], ["N", 0.0385, 0.7091, 0.6899], ["Al", 0.94, 0.7319, 0.8272], ["Sn", 0.5108, 0.3637, 0.6728], ["O", 0.3152, 0.5511, 0.7337], ["Al", 0.5996, 0.4664, 0.9398], ["Sn", 0.1421, 0.8652, 0.7263], ["O", 0.2598, 0.3, 0.856], ["Sn", 0.7279, 0.0168, 0.7671], ["Sn", 0.2828, 0.027, 0.803], ["Sn", 0.53, 0.8996, 0.8195], ["N", 0.4993, 0.2485, 0.7106], ["O", 0.157, 0.8382, 0.9625], ["O", 0.0383, 0.0041, 0.6402], ["O", 0.3648, 0.0897, 0.8439], ["O", 0.1673, 0.3385, 0.9651], ["O", 0.2242, 0.254, 0.7499], ["O", 0.6603, 0.8097, 0.9647], ["O", 0.5544, 0.609, 0.8695], ["O", 0.2746, 0.0432, 0.8957], ["Al", 0.5235, 0.0947, 0.7228], ["O", 0.6612, 0.3733, 0.9626], ["O", 0.6595, 0.8218, 0.6402], ["O", 0.1335, 0.3118, 0.6409], ["O", 0.1429, 0.4791, 0.6879], ["O", 0.8576, 0.5552, 0.7435], ["O", 0.324, 0.6796, 0.6403], ["O", 0.9714, 0.3491, 0.7519], ["O", 0.9838, 0.8287, 0.9176], ["O", 0.8851, 0.5843, 0.8524], ["O", 0.3398, 0.3864, 0.688], ["O", 0.7666, 0.4151, 0.7895], ["Sn", 0.1543, 0.0178, 0.9341], ["O", 0.2098, 0.5652, 0.7903], ["Al", 0.1665, 0.6678, 0.666], ["Sn", 0.7236, 0.5851, 0.8768], ["N", 0.976, 0.989, 0.9615], ["O", 0.144, 0.9584, 0.7705], ["O", 0.3411, 0.2057, 0.6429], ["O", 0.6471, 0.3165, 0.6432], ["O", 0.1584, 0.7596, 0.8627], ["Sn", 0.8572, 0.5246, 0.7005], ["Al", 0.8189, 0.8147, 0.9392], ["Al", 0.0145, 0.5806, 0.8797], ["O", 0.4735, 0.7858, 0.9103], ["O", 0.6064, 0.0563, 0.6933], ["O", 0.3987, 0.7307, 0.8468], ["O", 0.8541, 0.7229, 0.7904], ["N", 0.1446, 0.1925, 0.9161], ["N", 0.0137, 0.1842, 0.6958], ["Al", 0.299, 0.3526, 0.9381], ["O", 0.472, 0.4831, 0.9639], ["O", 0.8675, 0.5348, 0.9054], ["Sn", 0.8801, 0.999, 0.8419], ["O", 0.5342, 0.6935, 0.6856], ["Sn", 0.1375, 0.3397, 0.883], ["Sn", 0.9462, 0.1467, 0.9333], ["Sn", 0.2018, 0.6523, 0.8298], ["O", 0.0259, 0.5058, 0.6419], ["O", 0.1442, 0.6919, 0.7477], ["O", 0.7704, 0.9477, 0.9198], ["O", 0.604, 0.373, 0.8648]]}, "structure_after_r2scan": {"lattice_angstrom": [[9.228, 5.328, 0.0], [-9.228, 5.328, 0.0], [0.0, 0.0, 45.285]], "sites_fractional": [["Si", 0.0062, 0.5019, 0.6057], ["Si", 0.1676, 0.8317, 0.6045], ["Si", 0.0068, 0.0003, 0.6047], ["Si", 0.1639, 0.3307, 0.6052], ["Si", 0.3341, 0.6686, 0.6042], ["Si", 0.3364, 0.1714, 0.6058], ["Si", 0.508, 0.504, 0.6054], ["Si", 0.6675, 0.8329, 0.6045], ["Si", 0.5055, 0.0011, 0.6053], ["Si", 0.6654, 0.3309, 0.6061], ["Si", 0.837, 0.6711, 0.6048], ["Si", 0.836, 0.1704, 0.6051], ["C", 0.1678, 0.6668, 0.5903], ["C", 0.3354, 0.0024, 0.5928], ["C", 0.1699, 0.1686, 0.5912], ["C", 0.3354, 0.4992, 0.593], ["C", 0.5016, 0.8332, 0.5905], ["C", 0.5027, 0.3349, 0.5917], ["C", 0.6702, 0.6686, 0.5904], ["C", 0.8373, 0.0023, 0.5927], ["C", 0.6701, 0.1696, 0.5909], ["C", 0.8351, 0.5, 0.5935], ["C", 0.0031, 0.8341, 0.5903], ["C", 0.0017, 0.335, 0.5909], ["Si", 0.1665, 0.6665, 0.5492], ["Si", 0.3335, 0.0006, 0.5502], ["Si", 0.1674, 0.167, 0.5495], ["Si", 0.3337, 0.4996, 0.5501], ["Si", 0.5001, 0.8332, 0.5494], ["Si", 0.5004, 0.3333, 0.5497], ["Si", 0.667, 0.6669, 0.5493], ["Si", 0.834, 0.0005, 0.55], ["Si", 0.6673, 0.1675, 0.5496], ["Si", 0.8335, 0.4995, 0.5503], ["Si", 0.0004, 0.8334, 0.5492], ["Si", 0.0001, 0.3337, 0.5495], ["C", 0.1667, 0.5, 0.5358], ["C", 0.3333, 0.8333, 0.5358], ["C", 0.1667, 1.0, 0.5358], ["C", 0.3333, 0.3333, 0.5358], ["C", 0.5, 0.6667, 0.5358], ["C", 0.5, 0.1667, 0.5358], ["C", 0.6667, 0.5, 0.5358], ["C", 0.8333, 0.8333, 0.5358], ["C", 0.6667, 1.0, 0.5358], ["C", 0.8333, 0.3333, 0.5358], ["C", 0.0, 0.6667, 0.5358], ["C", 0.0, 0.1667, 0.5358], ["Si", 0.1667, 0.5, 0.4939], ["Si", 0.3333, 0.8333, 0.4939], ["Si", 0.1667, 1.0, 0.4939], ["Si", 0.3333, 0.3333, 0.4939], ["Si", 0.5, 0.6667, 0.4939], ["Si", 0.5, 0.1667, 0.4939], ["Si", 0.6667, 0.5, 0.4939], ["Si", 0.8333, 0.8333, 0.4939], ["Si", 0.6667, 1.0, 0.4939], ["Si", 0.8333, 0.3333, 0.4939], ["Si", 0.0, 0.6667, 0.4939], ["Si", 0.0, 0.1667, 0.4939], ["C", 0.1667, 0.6667, 0.48], ["C", 0.3333, 0.0, 0.48], ["C", 0.1667, 0.1667, 0.48], ["C", 0.3333, 0.5, 0.48], ["C", 0.5, 0.8333, 0.48], ["C", 0.5, 0.3333, 0.48], ["C", 0.6667, 0.6667, 0.48], ["C", 0.8333, 0.0, 0.48], ["C", 0.6667, 0.1667, 0.48], ["C", 0.8333, 0.5, 0.48], ["C", 0.0, 0.8333, 0.48], ["C", 0.0, 0.3333, 0.48], ["Si", 0.1667, 0.6667, 0.4383], ["Si", 0.3333, 0.0, 0.4383], ["Si", 0.1667, 0.1667, 0.4383], ["Si", 0.3333, 0.5, 0.4383], ["Si", 0.5, 0.8333, 0.4383], ["Si", 0.5, 0.3333, 0.4383], ["Si", 0.6667, 0.6667, 0.4383], ["Si", 0.8333, 0.0, 0.4383], ["Si", 0.6667, 0.1667, 0.4383], ["Si", 0.8333, 0.5, 0.4383], ["Si", 0.0, 0.8333, 0.4383], ["Si", 0.0, 0.3333, 0.4383], ["C", 1.0, 0.5, 0.4246], ["C", 0.1667, 0.8333, 0.4246], ["C", 0.0, 0.0, 0.4246], ["C", 0.1667, 0.3333, 0.4246], ["C", 0.3333, 0.6667, 0.4246], ["C", 0.3333, 0.1667, 0.4246], ["C", 0.5, 0.5, 0.4246], ["C", 0.6667, 0.8333, 0.4246], ["C", 0.5, 1.0, 0.4246], ["C", 0.6667, 0.3333, 0.4246], ["C", 0.8333, 0.6667, 0.4246], ["C", 0.8333, 0.1667, 0.4246], ["Si", 1.0, 0.5, 0.3827], ["Si", 0.1667, 0.8333, 0.3827], ["Si", 0.0, 0.0, 0.3827], ["Si", 0.1667, 0.3333, 0.3827], ["Si", 0.3333, 0.6667, 0.3827], ["Si", 0.3333, 0.1667, 0.3827], ["Si", 0.5, 0.5, 0.3827], ["Si", 0.6667, 0.8333, 0.3827], ["Si", 0.5, 1.0, 0.3827], ["Si", 0.6667, 0.3333, 0.3827], ["Si", 0.8333, 0.6667, 0.3827], ["Si", 0.8333, 0.1667, 0.3827], ["C", 0.1667, 0.6667, 0.3688], ["C", 0.3333, 0.0, 0.3688], ["C", 0.1667, 0.1667, 0.3688], ["C", 0.3333, 0.5, 0.3688], ["C", 0.5, 0.8333, 0.3688], ["C", 0.5, 0.3333, 0.3688], ["C", 0.6667, 0.6667, 0.3688], ["C", 0.8333, 0.0, 0.3688], ["C", 0.6667, 0.1667, 0.3688], ["C", 0.8333, 0.5, 0.3688], ["C", 0.0, 0.8333, 0.3688], ["C", 0.0, 0.3333, 0.3688], ["H", 0.1667, 0.6667, 0.3452], ["H", 0.3333, 0.0, 0.3452], ["H", 0.1667, 0.1667, 0.3452], ["H", 0.3333, 0.5, 0.3452], ["H", 0.5, 0.8333, 0.3452], ["H", 0.5, 0.3333, 0.3452], ["H", 0.6667, 0.6667, 0.3452], ["H", 0.8333, 0.0, 0.3452], ["H", 0.6667, 0.1667, 0.3452], ["H", 0.8333, 0.5, 0.3452], ["H", 0.0, 0.8333, 0.3452], ["H", 0.0, 0.3333, 0.3452], ["Si", 0.9972, 0.4992, 0.0004], ["Si", 0.1657, 0.8338, 0.9994], ["Si", 0.9935, 0.9976, 0.9993], ["Si", 0.1627, 0.3318, 0.0006], ["Si", 0.3303, 0.6653, 0.999], ["Si", 0.3277, 0.1643, 0.9991], ["Si", 0.4909, 0.4946, 0.0006], ["Si", 0.663, 0.8264, 0.001], ["Si", 0.5052, 0.9958, 0.9964], ["Si", 0.6636, 0.3382, 0.998], ["Si", 0.8335, 0.666, 0.0019], ["Si", 0.831, 0.1672, 0.9993], ["C", 0.1649, 0.667, 0.0136], ["C", 0.3356, 0.999, 0.0114], ["C", 0.1617, 0.1632, 0.0141], ["C", 0.3289, 0.4991, 0.0143], ["C", 0.4977, 0.8299, 0.0136], ["C", 0.4942, 0.3296, 0.0138], ["C", 0.6625, 0.6604, 0.0142], ["C", 0.8277, 0.9975, 0.0139], ["C", 0.6634, 0.168, 0.0119], ["C", 0.8305, 0.4983, 0.0145], ["C", 0.9997, 0.8338, 0.0144], ["C", 0.9967, 0.332, 0.014], ["Si", 0.1668, 0.6673, 0.0552], ["Si", 0.3346, 0.0001, 0.0544], ["Si", 0.1659, 0.166, 0.0553], ["Si", 0.3329, 0.5003, 0.0555], ["Si", 0.4997, 0.8332, 0.0551], ["Si", 0.4991, 0.3325, 0.0552], ["Si", 0.6658, 0.6653, 0.0557], ["Si", 0.8328, 0.0001, 0.0553], ["Si", 0.666, 0.1671, 0.0544], ["Si", 0.8328, 0.4995, 0.0556], ["Si", 0.0007, 0.8341, 0.0556], ["Si", 0.9995, 0.3332, 0.0554], ["C", 0.1667, 0.5, 0.0694], ["C", 0.3333, 0.8333, 0.0694], ["C", 0.1667, 1.0, 0.0694], ["C", 0.3333, 0.3333, 0.0694], ["C", 0.5, 0.6667, 0.0694], ["C", 0.5, 0.1667, 0.0694], ["C", 0.6667, 0.5, 0.0694], ["C", 0.8333, 0.8333, 0.0694], ["C", 0.6667, 1.0, 0.0694], ["C", 0.8333, 0.3333, 0.0694], ["C", 0.0, 0.6667, 0.0694], ["C", 0.0, 0.1667, 0.0694], ["Si", 0.1667, 0.5, 0.1112], ["Si", 0.3333, 0.8333, 0.1112], ["Si", 0.1667, 1.0, 0.1112], ["Si", 0.3333, 0.3333, 0.1112], ["Si", 0.5, 0.6667, 0.1112], ["Si", 0.5, 0.1667, 0.1112], ["Si", 0.6667, 0.5, 0.1112], ["Si", 0.8333, 0.8333, 0.1112], ["Si", 0.6667, 1.0, 0.1112], ["Si", 0.8333, 0.3333, 0.1112], ["Si", 0.0, 0.6667, 0.1112], ["Si", 0.0, 0.1667, 0.1112], ["C", 0.1667, 0.6667, 0.1251], ["C", 0.3333, 0.0, 0.1251], ["C", 0.1667, 0.1667, 0.1251], ["C", 0.3333, 0.5, 0.1251], ["C", 0.5, 0.8333, 0.1251], ["C", 0.5, 0.3333, 0.1251], ["C", 0.6667, 0.6667, 0.1251], ["C", 0.8333, 0.0, 0.1251], ["C", 0.6667, 0.1667, 0.1251], ["C", 0.8333, 0.5, 0.1251], ["C", 0.0, 0.8333, 0.1251], ["C", 0.0, 0.3333, 0.1251], ["Si", 0.1667, 0.6667, 0.1668], ["Si", 0.3333, 0.0, 0.1668], ["Si", 0.1667, 0.1667, 0.1668], ["Si", 0.3333, 0.5, 0.1668], ["Si", 0.5, 0.8333, 0.1668], ["Si", 0.5, 0.3333, 0.1668], ["Si", 0.6667, 0.6667, 0.1668], ["Si", 0.8333, 0.0, 0.1668], ["Si", 0.6667, 0.1667, 0.1668], ["Si", 0.8333, 0.5, 0.1668], ["Si", 0.0, 0.8333, 0.1668], ["Si", 0.0, 0.3333, 0.1668], ["C", 1.0, 0.5, 0.1806], ["C", 0.1667, 0.8333, 0.1806], ["C", 0.0, 0.0, 0.1806], ["C", 0.1667, 0.3333, 0.1806], ["C", 0.3333, 0.6667, 0.1806], ["C", 0.3333, 0.1667, 0.1806], ["C", 0.5, 0.5, 0.1806], ["C", 0.6667, 0.8333, 0.1806], ["C", 0.5, 1.0, 0.1806], ["C", 0.6667, 0.3333, 0.1806], ["C", 0.8333, 0.6667, 0.1806], ["C", 0.8333, 0.1667, 0.1806], ["Si", 1.0, 0.5, 0.2224], ["Si", 0.1667, 0.8333, 0.2224], ["Si", 0.0, 0.0, 0.2224], ["Si", 0.1667, 0.3333, 0.2224], ["Si", 0.3333, 0.6667, 0.2224], ["Si", 0.3333, 0.1667, 0.2224], ["Si", 0.5, 0.5, 0.2224], ["Si", 0.6667, 0.8333, 0.2224], ["Si", 0.5, 1.0, 0.2224], ["Si", 0.6667, 0.3333, 0.2224], ["Si", 0.8333, 0.6667, 0.2224], ["Si", 0.8333, 0.1667, 0.2224], ["C", 0.1667, 0.6667, 0.2363], ["C", 0.3333, 0.0, 0.2363], ["C", 0.1667, 0.1667, 0.2363], ["C", 0.3333, 0.5, 0.2363], ["C", 0.5, 0.8333, 0.2363], ["C", 0.5, 0.3333, 0.2363], ["C", 0.6667, 0.6667, 0.2363], ["C", 0.8333, 0.0, 0.2363], ["C", 0.6667, 0.1667, 0.2363], ["C", 0.8333, 0.5, 0.2363], ["C", 0.0, 0.8333, 0.2363], ["C", 0.0, 0.3333, 0.2363], ["H", 0.1667, 0.6667, 0.26], ["H", 0.3333, 0.0, 0.26], ["H", 0.1667, 0.1667, 0.26], ["H", 0.3333, 0.5, 0.26], ["H", 0.5, 0.8333, 0.26], ["H", 0.5, 0.3333, 0.26], ["H", 0.6667, 0.6667, 0.26], ["H", 0.8333, 0.0, 0.26], ["H", 0.6667, 0.1667, 0.26], ["H", 0.8333, 0.5, 0.26], ["H", 0.0, 0.8333, 0.26], ["H", 0.0, 0.3333, 0.26], ["O", 0.8426, 0.194, 0.6419], ["N", 0.5339, 0.0134, 0.6418], ["O", 0.5748, 0.4916, 0.7619], ["Al", 0.0069, 0.8337, 0.6639], ["O", 0.9445, 0.259, 0.8992], ["Sn", 0.993, 0.6515, 0.9392], ["O", 0.8512, 0.8365, 0.6822], ["O", 0.6657, 0.9073, 0.8532], ["Al", 0.3433, 0.5663, 0.6945], ["O", 0.6871, 0.5368, 0.6877], ["O", 0.2857, 0.4761, 0.9141], ["O", 0.3304, 0.8577, 0.8073], ["Al", 0.6011, 0.894, 0.9391], ["O", 0.8276, 0.1664, 0.9636], ["Al", 0.9973, 0.333, 0.6657], ["O", 0.9943, 0.5035, 0.9649], ["Al", 0.6388, 0.2215, 0.7865], ["O", 0.1446, 0.6404, 0.9129], ["Sn", 0.3996, 0.2441, 0.8776], ["O", 0.7593, 0.9545, 0.7292], ["Sn", 0.346, 0.7106, 0.7597], ["O", 0.0413, 0.6383, 0.8077], ["O", 0.9624, 0.8747, 0.7354], ["O", 0.1528, 0.9846, 0.6891], ["O", 0.1492, 0.809, 0.6406], ["O", 0.3318, 0.6678, 0.9635], ["O", 0.3633, 0.9373, 0.7345], ["Al", 0.9019, 0.9652, 0.71], ["O", 0.6626, 0.0985, 0.8084], ["O", 0.541, 0.5152, 0.6414], ["O", 0.4475, 0.3412, 0.9177], ["O", 0.1016, 0.4798, 0.8601], ["O", 0.84, 0.6749, 0.9656], ["O", 0.0981, 0.9172, 0.8299], ["Sn", 0.4319, 0.3082, 0.7454], ["Al", 0.5377, 0.7442, 0.8756], ["Al", 0.3, 0.6398, 0.9261], ["O", 0.3205, 0.7342, 0.6909], ["N", 0.5436, 0.8152, 0.7795], ["O", 0.8437, 0.6928, 0.6406], ["Al", 0.6841, 0.1725, 0.6626], ["O", 0.8366, 0.3315, 0.6854], ["Sn", 0.127, 0.3311, 0.7282], ["O", 0.4559, 0.192, 0.7823], ["O", 0.8506, 0.7793, 0.8522], ["O", 0.5255, 0.9775, 0.961], ["Al", 0.2075, 0.9313, 0.8631], ["Sn", 0.0003, 0.5094, 0.7727], ["O", 0.3112, 0.1661, 0.9628], ["Al", 0.959, 0.8876, 0.7741], ["Sn", 0.5088, 0.851, 0.6679], ["Sn", 0.169, 0.1686, 0.6701], ["O", 0.6516, 0.1413, 0.7527], ["N", 0.8796, 0.9882, 0.7931], ["Al", 0.7476, 0.5438, 0.7724], ["Al", 0.6896, 0.6909, 0.6653], ["O", 0.6923, 0.6254, 0.9207], ["N", 0.0399, 0.7019, 0.6896], ["Al", 0.9467, 0.7155, 0.8279], ["Sn", 0.5108, 0.3545, 0.6721], ["O", 0.3204, 0.5417, 0.734], ["Al", 0.597, 0.4584, 0.9408], ["Sn", 0.1486, 0.8551, 0.7252], ["O", 0.2588, 0.2857, 0.8568], ["Sn", 0.728, 0.0068, 0.7675], ["Sn", 0.2862, 0.0201, 0.8034], ["Sn", 0.5286, 0.8921, 0.8202], ["N", 0.5052, 0.2412, 0.7103], ["O", 0.1585, 0.8365, 0.9624], ["O", 0.036, 0.9974, 0.6405], ["O", 0.3648, 0.078, 0.8446], ["O", 0.1627, 0.3293, 0.965], ["O", 0.2285, 0.2458, 0.7505], ["O", 0.6614, 0.8058, 0.9648], ["O", 0.5651, 0.6042, 0.8677], ["O", 0.2721, 0.0293, 0.8964], ["Al", 0.5285, 0.0861, 0.722], ["O", 0.6599, 0.3672, 0.963], ["O", 0.6589, 0.817, 0.6405], ["O", 0.1326, 0.3063, 0.6414], ["O", 0.1413, 0.4605, 0.6899], ["O", 0.8625, 0.5436, 0.7432], ["O", 0.3244, 0.6791, 0.6401], ["O", 0.9806, 0.3332, 0.7546], ["O", 0.982, 0.821, 0.918], ["O", 0.8791, 0.5648, 0.8525], ["O", 0.3407, 0.3756, 0.6885], ["O", 0.7724, 0.404, 0.7896], ["Sn", 0.1528, 0.0085, 0.9352], ["O", 0.2195, 0.5564, 0.7913], ["Al", 0.1696, 0.6718, 0.664], ["Sn", 0.722, 0.5646, 0.8783], ["N", 0.9751, 0.9838, 0.9615], ["O", 0.1498, 0.9465, 0.7707], ["O", 0.3413, 0.1999, 0.643], ["O", 0.6469, 0.3097, 0.6434], ["O", 0.1494, 0.7472, 0.8617], ["Sn", 0.8572, 0.5184, 0.6997], ["Al", 0.8165, 0.8068, 0.9397], ["Al", 0.015, 0.5693, 0.8802], ["O", 0.4768, 0.777, 0.9107], ["O", 0.614, 0.0453, 0.6936], ["O", 0.4033, 0.7288, 0.8487], ["O", 0.8586, 0.7106, 0.7913], ["N", 0.1459, 0.184, 0.9164], ["N", 0.0126, 0.1669, 0.6967], ["Al", 0.2998, 0.3409, 0.9398], ["O", 0.4699, 0.4766, 0.9642], ["O", 0.8695, 0.527, 0.9058], ["Sn", 0.8698, 0.9635, 0.8383], ["O", 0.5321, 0.6851, 0.6857], ["Sn", 0.1431, 0.3331, 0.8842], ["Sn", 0.9476, 0.14, 0.9341], ["Sn", 0.2068, 0.6417, 0.8303], ["O", 0.0303, 0.503, 0.6423], ["O", 0.1497, 0.6817, 0.7481], ["O", 0.7706, 0.9412, 0.9197], ["O", 0.6017, 0.3543, 0.867]]}, "definitions": "The barrier for holes is the channel's valence edge less the insulator's, and that for electrons is the insulator's conduction edge less the channel's. By our own rule, the glass's valence edge passes over one filled level for every 20 anions, which in oxides usually puts it 0.2 to 0.7 eV under the highest, and with nitrogen can put it further. Its conduction edge passes over up to as many empty levels that are spread over fewer than ten atoms.", "notes_on_the_results": {"known_limit": "Against 12 measured cases on GaN and SiC, ten of this method's conduction edges were within about 0.8 eV, as often high as low. MgO's was about 3 eV too low, and that of an oxide of Al and Ti 1.5 eV too high. So a change in the barrier for electrons between insulators was no better than predicting none. "}, "run_times": ["r²SCAN and HSE06 on the channel's crystal (8 atoms): 8 s on 16 vCPUs (Intel Xeon).", "melt, quench and vibrations of the glass with PET-MAD, 6 runs (117 atoms): 1,388 to 1,760 s each on 4 vCPUs (AMD EPYC, Intel Xeon).", "r²SCAN relaxation of the glass in the DFT code, 6 runs (117 atoms): 97 to 1,505 s each on 16 vCPUs (AMD EPYC, Intel Xeon).", "levels of the glass in the DFT code, once with HSE06 and twice with dielectric-dependent PBE0, 6 runs (117 atoms): 240 to 433 s each on 16 vCPUs (AMD EPYC).", "melt and quench of the insulator on the channel with PET-MAD, 10 runs (286 atoms): 706 to 1,508 s each on 16 vCPUs (AMD EPYC, Intel Xeon).", "r²SCAN relaxation of the stack in the DFT code, 10 runs (382 atoms): 201 to 907 s each on 16 vCPUs (AMD EPYC, Intel Xeon)."]}